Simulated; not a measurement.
{"formula": "Zr5Ir3", "space_group": "P6_3/mcm", "property": "vacancy", "of": {"defect": "Zr vacancy", "site": ["Zr", "4d", "1/3", "2/3", 0], "charge": 0}, "method": {"name": "r²SCAN supercell, relaxed in a fixed cell", "program": "dft", "known_error": "In 25 pure metals the vacancy's energy was 0.3 eV from the measured one on average and up to 1.1 eV off; no alloy or metallic compound was checked, and of magnetic compounds only two oxides, whose O vacancies were 0.3 and 0.9 eV too high."}, "notes": ["It is in a supercell of 48 atoms that repeats every 9.8 Å.", "In the compound the chemical potential of Zr is at most its element's, and wherever it is lower, the vacancy costs less by as much.", "An element's sites are numbered in the order in which the structure lists them.", "The values leave out spin–orbit coupling.", "The remaining notes are on the crystal's structure and ground state.", "A real form can lie above another if it is made at high pressure or temperature. DFT can also misrank two forms, as r²SCAN puts rutile above anatase, and hcp Co above bcc."], "values": {"formation_energy_with_its_atom_put_in_its_element_eV": 1.4, "the_same_with_no_atom_moved_eV": 2.44, "element_as": "ω-Zr (space group P6/mmm, lower in r²SCAN than its usual form)", "change_of_net_moment_muB": 0.0}, "structure": {"cell": {"a": 8.039, "c": 5.52}, "sites": [["Zr", "4d", "1/3", "2/3", 0], ["Zr", "6g", 0.2427, 0, 0.25], ["Ir", "6g", 0.6024, 0, 0.25]], "relaxed_in": "r²SCAN", "starting_structure": "a calculated one from the Materials Project"}, "ground_state": {"method": "r²SCAN", "program": "dft", "energy_above_hull_meV_per_atom": 10, "magnetic_order": "none"}, "notes_on_the_results": {"notes": ["Of the sites that DFT relaxed, the cheapest is Zr1.", "Relaxing moves the nearest atoms: 2 Zr by 0.45 Å inwards; 6 Ir by under 0.01 Å.", "One Zr lies 8.3 Å away, about as far as the supercell reaches, yet its bond to one Zr, which is 5.5 Å from the defect, goes from 2.76 to 2.91 Å. So the distortion may be that of the defect and its copies together, and a lone one's may differ. A learned potential (PET-OMat) gave DFT its first guess, and found no other low minimum by pushing the atoms around this vacancy. From the undistorted crystal, DFT reached the same energy. A further site was relaxed only with that potential, which puts Zr2 higher, though it can misrank them.", "The remaining notes are on the crystal's structure and ground state.", "The crystal lies 10 meV per atom above another structure of this formula, one from the Materials Project in space group P6_122."]}, "run_times": {"this_property": ["The learned potential PET-OMat, relaxations of a supercell with a vacancy (47 atoms, 2 defect positions): 20 s on 16 vCPUs (AMD EPYC).", "r²SCAN relaxation in a fixed cell, 3 runs (3×3×3 k-mesh): from 32 s (47 atoms, 4 steps) to 60 s (48 atoms, 5 steps) on 16 vCPUs (AMD EPYC), summing to 2.2 min.", "r²SCAN single point, 7 runs: from 18 s (16 atoms, 588 k-points) to 86 s (47 atoms, 196 k-points) on 16 vCPUs, summing to 5.5 min.", "r²SCAN single point (16 atoms, 81 k-points): 16 s on 4 vCPUs (AMD EPYC).", "Together these used 2.2 vCPU-hours.", "Its runs, timed or not, include those on the perfect crystal, but not any shared ones behind its element's energy."]}}